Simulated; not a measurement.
{"formula": "BaCaTe2", "space_group": "R3m", "property": "refractive index and optical absorption", "method": {"name": "r²SCAN+rVV10 by independent particles, moved to HSE06's gap, without excitons, local fields, phonons or spin–orbit coupling", "program": "dft", "known_error": "In our tests on 54 crystals with direct gaps over 1.2 eV, it missed the refractive index measured below the gap by 3% on average, while Abbe numbers were about a quarter too high, and absorption near the edge was often only half the measured."}, "notes": ["If p, d or f levels of Te form a band edge, spin–orbit coupling mixes them, which can shrink the spread between polarisations.", "The onsets share the error of HSE06's gap. In our tests on 150 semiconductors to which it gave 1 to 4 eV, HSE06 missed the measured gap by 0.3 eV on average, and was up to about 1 eV too narrow in ionic ones.", "The remaining notes are on the crystal's structure and ground state.", "The gap in r²SCAN+rVV10 is typically 20 to 30% too narrow, by our tests.", "With spin–orbit coupling a gap in r²SCAN+rVV10 is usually too narrow, so it needn't be nearer the real one than the gap without."], "caution": "Some of these results are doubtful; see the notes after them.", "structure": {"cell": {"a": 4.621, "c": 24.17}, "sites": [["Ba", "3a", 0, 0, 0], ["Ca", "3a", 0, 0, 0.1692], ["Te", "3a", 0, 0, 0.5757], ["Te", "3a", 0, 0, 0.7603]], "relaxed_in": "r²SCAN+rVV10", "starting_structure": "a calculated one from the Alexandria database"}, "values": {"refractive_index_at_long_wavelengths": 2.4, "electronic_permittivity": 5.74, "refractive_index_at_589_nm": 2.59, "refractive_index_at_589_nm_by_polarisation": {"across c": 2.54, "along c": 2.69}, "birefringence_at_long_wavelengths": 0.094, "birefringence_at_589_nm": 0.147, "abbe_number": null, "onset_of_direct_absorption_at_1_per_μm_eV": 2.83, "onset_above_band_gap_eV": 0.55, "onset_of_direct_absorption_at_10_per_μm_eV": 3.14, "direct_absorption_at_589_nm_per_μm": 0, "efficiency_of_an_ideal_solar_cell_0.5_μm_thick_by_direct_absorption_percent": 5.1}, "ground_state": {"method": "r²SCAN+rVV10", "program": "dft", "energy_above_hull_meV_per_atom": 80, "magnetic_order": "none"}, "notes_on_the_results": {"notes": ["Every transition is moved up by 0.44 eV, which makes the least direct gap 2.80 eV, as in HSE06. The band gap in HSE06 is 2.28 eV, and without phonons nothing is absorbed between the two.", "The transition across r²SCAN+rVV10's least direct gap, at Γ, is allowed: its Kane energy 2|p|²/m is 3.41 eV, as a mean over polarisations (0.00 across c and 10 along c).", "Some polarisation reaches 1 per μm at 2.80 eV, and at 3.05 eV all of them do, a spread of 0.25 eV. By axis, it is first reached at 3.05 eV across c and 2.80 eV along c.", "Up to 10 eV, the mean ε₂, smoothed by 0.1 eV, has peaks of 4.7 at 3.5 eV and 9.7 at 4.9 eV.", "The mean index rises by 0.1991 from 656 to 486 nm, for an Abbe number of 8.0, which doesn't count, since with phonons the crystal would absorb some of that light across its indirect gap.", "Sunlight (AM1.5G) offers 9.3 mA/cm² above the band gap of 2.28 eV, of which a film 500 nm thick on a mirror, with no reflection at its front, absorbs 2.8 by direct transitions. With only the radiative loss of a perfect absorber with that gap, a film's efficiency would be 5.1%. With so indirect a gap a real film also absorbs with a phonon's help, as silicon does, and could be far more efficient.", "Spin–orbit coupling, which is left out, narrows the least direct gap by 0.19 eV, and may move the onsets by as much.", "The remaining notes are on the crystal's structure and ground state.", "Another structure of this formula, one from Alexandria in space group R-3m, lies 55 meV per atom below the crystal."]}, "run_times": {"this_property": ["HSE06 single point with band energies (4 atoms, 64 k-points, bands at 2 k-points): 14 s on 16 vCPUs (Intel Xeon).", "r²SCAN+rVV10 single point with independent-particle optics (4 atoms, 108 k-points, 62 bands, k·p interpolation between the k-points): 26 s on 4 vCPUs (Intel Xeon).", "r²SCAN+rVV10 single point with independent-particle optics (4 atoms, 108 k-points, 1 k-point for the optics, 20 empty bands): 18 s on 4 vCPUs (Intel Xeon).", "Together these used 6.7 vCPU-minutes."]}}